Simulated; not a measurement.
{"formula": "AgHg2AlSe4", "space_group": "I-42m", "property": "relaxed structure and formation energy", "method": {"name": "r²SCAN+rVV10", "program": "dft", "known_error": "On compounds with a large volume per atom in our tests, it missed measured formation enthalpies by 0.06 eV per atom and volumes by 1.7% on average. Its competing phases and elements may have used any of our builds. Put on one zero, their energies agreed within 0.13 meV per atom in nine of ten, but about one magnetic run in fifty ended in another state."}, "notes": ["A learned potential took the relaxation's first steps, and DFT finished it. No distortion of lower symmetry was looked for, except any that an order of spins or orbitals brings, so the crystal may be unstable against one.", "The values with spin–orbit coupling rest on a further run, with no atom moved. All the others leave it out.", "The hull is built from a list of measured and predicted phases of these elements, in the same method. Most of those were relaxed by a learned potential and then loosely by DFT, which in a few left the potential's cell as it was.", "In our tests the cohesive energies of 22 transition metals missed by 0.4 eV per atom on average, and a compound carries its elements' errors in proportion.", "Our list of phases has no other structure of this formula, so none was compared.", "r²SCAN+rVV10 puts Cu's and Ag's filled d levels too high, so such a compound's gap is typically 0.6 to 1.1 eV too narrow, and can close."], "caution": "Some of these results are doubtful; see the notes after them.", "values": {"formation_energy_eV_per_atom": -0.466, "energy_above_hull_meV_per_atom": 17, "cohesive_energy_eV_per_atom": 2.87, "band_gap_eV": 0.43, "gap_is_direct": true, "least_direct_gap_eV": 0.43, "density_g_per_cm3": 6.66, "volume_Å3_per_atom": 26.55, "magnetic_order": "none", "formation_energy_with_spin_orbit_eV_per_atom": -0.47, "band_gap_with_spin_orbit_eV": 0.37, "least_direct_gap_with_spin_orbit_eV": 0.37, "dimensions_of_bonding": 3, "is_polar": false, "nearest_neighbours_Å": {"Al–Se": 2.4, "Ag–Se": 2.64, "Hg–Se": 2.66}, "neighbours": {"Ag": "4 Se at 2.64 Å [AgSe₄ tetrahedron, angles 104 to 120°]", "Hg": "4 Se at 2.66 Å [HgSe₄ tetrahedron]", "Al": "4 Se at 2.40 Å [AlSe₄ tetrahedron]", "Se": "1 Al at 2.40 Å, 1 Ag at 2.64 Å and 2 Hg at 2.66 Å"}, "lowest_mixture_of_other_formulas": [{"formula": "HgSe", "space_group": "P3_221", "share_of_atoms": 0.5, "formation_energy_eV_per_atom": -0.254, "structure_is_from": "the Materials Project"}, {"formula": "AgAlSe2", "space_group": "I-42d", "share_of_atoms": 0.5, "formation_energy_eV_per_atom": -0.712, "structure_is_from": "the Materials Project"}], "energy_above_that_mixture_meV_per_atom": 17}, "structure": {"cell": {"a": 6.065, "c": 11.549}, "sites": [["Ag", "2a", 0, 0, 0], ["Hg", "4d", 0, 0.5, 0.25], ["Al", "2b", 0, 0, 0.5], ["Se", "8i", 0.233, 0.233, 0.3857]], "relaxed_in": "r²SCAN+rVV10", "before_relaxation": {"source": "a calculated one from the Alexandria database", "space_group": "I-42m", "cell": {"a": 6.142, "c": 11.839}, "sites": [["Ag", "2a", 0, 0, 0], ["Hg", "4d", 0, 0.5, 0.25], ["Al", "2b", 0, 0, 0.5], ["Se", "8i", 0.233, 0.233, 0.3863]]}}, "notes_on_the_results": {"notes": ["With a gap as narrow as this crystal's, r²SCAN+rVV10 can put the wrong valley lowest, as it does in Ge.", "Through its 4 Se, Ag shares corners with 8 Hg and 4 Al. Through its 4 Se, Hg shares corners with 4 Ag, 4 Hg (Hg–Se–Hg 107°) and 4 Al. Through its 4 Se, Al shares corners with 4 Ag and 8 Hg.", "The formation energy is relative to fcc Ag, solid Hg, fcc Al and trigonal Se.", "The HgSe in the mixture lies 24 meV per atom below its usual form, which is in space group F-43m (COD 9000047).", "No moments survive from a start with parallel spins.", "The band gap is direct, at Γ.", "Spin–orbit coupling changes the gap by at most a third, and on average narrows the direct gaps by under a third of the least one, so the bands are taken not to be inverted by it."]}, "run_times": {"relaxation_and_ground_state": ["The learned potential PET-MAD, first guess at the structure, which DFT may not use (8 atoms): 11 s on 4 vCPUs (AMD EPYC).", "r²SCAN+rVV10 single point, 4 runs (8 atoms): from 10 s (75 k-points) to 24 s (6×6×6 k-mesh) on 4 vCPUs (AMD EPYC), summing to 74 s.", "r²SCAN+rVV10 relaxation (8 atoms, 5×5×5 k-mesh, 5 steps): 21 s on 4 vCPUs (AMD EPYC).", "r²SCAN+rVV10 single point with band energies, 4 runs (8 atoms, 5×5×5 k-mesh): from 12 s (bands at 3 k-points) to 28 s (bands at 70 k-points) on 4 vCPUs (AMD EPYC), summing to 66 s.", "r²SCAN+rVV10+SOC single point with band energies, 2 runs (8 atoms, 75 k-points): 11 s (bands at 8 k-points) and 16 s (with a search for the band edges over many further k-points) on 16 vCPUs (AMD EPYC).", "Together these used 19 vCPU-minutes."]}}